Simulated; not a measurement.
{"formula": "C15H14N2O2", "space_group": "P-1", "property": "electric field gradients and quadrupole couplings", "method": {"name": "r²SCAN+rVV10", "program": "dft", "known_error": "In our tests on 74 crystals, 83 quadrupole couplings of various elements lay typically 10% from the measured ones, and within 25% four times in five, though small ones can be far off."}, "notes": ["The gradients are for atoms at rest. Vzz is the tensor's principal value of largest size. A coupling is the size of eQVzz/h, for the isotope's tabulated quadrupole moment Q (Stone, IAEA, INDC(NDS)-0833, 2021). A site's number counts its element's sites in the structure's order.", "Our tests had no ²H, and no ¹⁴N in a molecule. Where water or a CH₃, NH₃ or NH₄ group turns, a measured coupling is an average, and can be far smaller.", "The remaining notes are on the crystal's structure and ground state.", "In a crystal of molecules, the gap in r²SCAN+rVV10 was typically 35 to 45% narrower than by G₀W₀ in our tests."], "caution": "Some of these results are doubtful; see the notes after them.", "structure": {"cell": {"a": 7.698, "b": 8.376, "c": 10.456, "alpha": 70.55, "beta": 83.23, "gamma": 73.96}, "sites": [["C", "2i", 0.0258, 0.2154, 0.3583], ["C", "2i", 0.0422, 0.2951, 0.0726], ["C", "2i", 0.0453, 0.2008, 0.7492], ["C", "2i", 0.11, 0.3445, 0.6733], ["C", "2i", 0.1188, 0.6624, 0.8575], ["C", "2i", 0.1284, 0.6994, 0.7169], ["C", "2i", 0.1537, 0.0616, 0.8445], ["C", "2i", 0.1898, 0.172, 0.2895], ["C", "2i", 0.197, 0.212, 0.1491], ["C", "2i", 0.2856, 0.3478, 0.6911], ["C", "2i", 0.3225, 0.6367, 0.675], ["C", "2i", 0.3286, 0.0653, 0.8619], ["C", "2i", 0.3962, 0.207, 0.7846], ["C", "2i", 0.402, 0.7844, 0.5829], ["C", "2i", 0.4181, 0.5599, 0.8124], ["H", "2i", 0.0197, 0.1846, 0.4678], ["H", "2i", 0.0475, 0.3242, 0.9635], ["H", "2i", 0.0242, 0.4532, 0.6009], ["H", "2i", 0.0913, 0.8007, 0.2656], ["H", "2i", 0.1015, 0.9516, 0.9053], ["H", "2i", 0.313, 0.1079, 0.3453], ["H", "2i", 0.3254, 0.1787, 0.0972], ["H", "2i", 0.3236, 0.5507, 1.0106], ["H", "2i", 0.3337, 0.8392, 0.4865], ["H", "2i", 0.3904, 0.5595, 0.4227], ["H", "2i", 0.4125, 0.9564, 0.9364], ["H", "2i", 0.3798, 0.8873, 0.6298], ["H", "2i", 0.4533, 0.2647, 0.4343], ["H", "2i", 0.4664, 0.7905, 0.2041], ["O", "2i", 0.2803, 0.5661, 0.4819], ["O", "2i", 0.4192, 0.5068, 0.1729], ["N", "2i", 0.2916, 0.5827, 0.9107], ["N", "2i", 0.3597, 0.493, 0.6131]], "relaxed_in": "r²SCAN+rVV10", "starting_structure": "a measured one from the Crystallography Open Database"}, "values": {"sites": {"C1": {"Vzz_1e21_V_per_m2": 2.95, "asymmetry": 0.08}, "C2": {"Vzz_1e21_V_per_m2": 2.17, "asymmetry": 0.24}, "C3": {"Vzz_1e21_V_per_m2": 3.08, "asymmetry": 0.1}, "C4": {"Vzz_1e21_V_per_m2": 3.07, "asymmetry": 0.19}, "C5": {"Vzz_1e21_V_per_m2": -3.11, "asymmetry": 0.07}, "C6": {"Vzz_1e21_V_per_m2": 1.76, "asymmetry": 0.64}, "C7": {"Vzz_1e21_V_per_m2": 3.04, "asymmetry": 0.05}, "C8": {"Vzz_1e21_V_per_m2": 2.52, "asymmetry": 0.11}, "C9": {"Vzz_1e21_V_per_m2": 2.92, "asymmetry": 0.15}, "C10": {"Vzz_1e21_V_per_m2": -2.75, "asymmetry": 0.15}, "C11": {"Vzz_1e21_V_per_m2": 2.17, "asymmetry": 0.4}, "C12": {"Vzz_1e21_V_per_m2": 2.75, "asymmetry": 0.23}, "C13": {"Vzz_1e21_V_per_m2": 2.62, "asymmetry": 0.2}, "C14": {"Vzz_1e21_V_per_m2": 1.28, "asymmetry": 0.3}, "C15": {"Vzz_1e21_V_per_m2": 3.45, "asymmetry": 0.5}, "H1": {"Vzz_1e21_V_per_m2": 2.86, "asymmetry": 0.05, "isotope": "2H", "quadrupole_coupling_size_MHz": 0.197, "highest_NQR_line_MHz": 0.151}, "H2": {"Vzz_1e21_V_per_m2": 2.87, "asymmetry": 0.07, "isotope": "2H", "quadrupole_coupling_size_MHz": 0.198, "highest_NQR_line_MHz": 0.152}, "H3": {"Vzz_1e21_V_per_m2": 2.92, "asymmetry": 0.04, "isotope": "2H", "quadrupole_coupling_size_MHz": 0.202, "highest_NQR_line_MHz": 0.153}, "H4": {"Vzz_1e21_V_per_m2": 2.89, "asymmetry": 0.05, "isotope": "2H", "quadrupole_coupling_size_MHz": 0.2, "highest_NQR_line_MHz": 0.152}, "H5": {"Vzz_1e21_V_per_m2": 2.9, "asymmetry": 0.06, "isotope": "2H", "quadrupole_coupling_size_MHz": 0.2, "highest_NQR_line_MHz": 0.153}, "H6": {"Vzz_1e21_V_per_m2": 2.95, "asymmetry": 0.07, "isotope": "2H", "quadrupole_coupling_size_MHz": 0.204, "highest_NQR_line_MHz": 0.156}, "H7": {"Vzz_1e21_V_per_m2": 2.96, "asymmetry": 0.06, "isotope": "2H", "quadrupole_coupling_size_MHz": 0.205, "highest_NQR_line_MHz": 0.156}, "H8": {"Vzz_1e21_V_per_m2": 2.75, "asymmetry": 0.19, "isotope": "2H", "quadrupole_coupling_size_MHz": 0.19, "highest_NQR_line_MHz": 0.151}, "H9": {"Vzz_1e21_V_per_m2": 2.81, "asymmetry": 0.03, "isotope": "2H", "quadrupole_coupling_size_MHz": 0.194, "highest_NQR_line_MHz": 0.147}, "H10": {"Vzz_1e21_V_per_m2": 3.1, "asymmetry": 0.21, "isotope": "2H", "quadrupole_coupling_size_MHz": 0.214, "highest_NQR_line_MHz": 0.172}, "H11": {"Vzz_1e21_V_per_m2": 2.91, "asymmetry": 0.06, "isotope": "2H", "quadrupole_coupling_size_MHz": 0.201, "highest_NQR_line_MHz": 0.154}, "H12": {"Vzz_1e21_V_per_m2": 2.76, "asymmetry": 0.04, "isotope": "2H", "quadrupole_coupling_size_MHz": 0.191, "highest_NQR_line_MHz": 0.145}, "H13": {"Vzz_1e21_V_per_m2": 2.74, "asymmetry": 0.04, "isotope": "2H", "quadrupole_coupling_size_MHz": 0.189, "highest_NQR_line_MHz": 0.144}, "H14": {"Vzz_1e21_V_per_m2": 2.86, "asymmetry": 0.07, "isotope": "2H", "quadrupole_coupling_size_MHz": 0.197, "highest_NQR_line_MHz": 0.151}, "O1": {"Vzz_1e21_V_per_m2": 23.0, "asymmetry": 0.84, "isotope": "17O", "quadrupole_coupling_size_MHz": 14.2, "highest_NQR_line_MHz": 3.86}, "O2": {"Vzz_1e21_V_per_m2": -13.4, "asymmetry": 0.34, "isotope": "17O", "quadrupole_coupling_size_MHz": 8.3, "highest_NQR_line_MHz": 2.44}, "N1": {"Vzz_1e21_V_per_m2": -5.89, "asymmetry": 0.36, "Vzz_axis": "at 89° to the line to its nearest atom, an H", "isotope": "14N", "quadrupole_coupling_size_MHz": 2.91, "highest_NQR_line_MHz": 2.45}, "N2": {"Vzz_1e21_V_per_m2": -13.3, "asymmetry": 0.61, "Vzz_axis": "at 78° to its shortest bond (to O)", "isotope": "14N", "quadrupole_coupling_size_MHz": 6.56, "highest_NQR_line_MHz": 5.92}}}, "ground_state": {"method": "r²SCAN+rVV10", "program": "dft", "energy_above_hull_meV_per_atom": 228, "magnetic_order": "none"}, "notes_on_the_results": {"notes": ["By Löwdin's projections, N1's p orbital along the axis of Vzz holds 1.56 electrons, and the two across it 1.25 each on average; N2's p orbital along the axis of Vzz holds 1.63 electrons, and the two across it 1.03 each on average. These counts move charge from anions to cations, so they compare only between sites with like neighbours, and to about 0.03 electron. In our tests such counts followed large changes of a gradient, but not always those of about 10%.", "Where the asymmetry is near 1, Vzz's sign and axis say little.", "The remaining notes are on the crystal's structure and ground state.", "Its volume ends 8% smaller than in the measured structure from which it began. The calculation leaves out thermal and zero-point expansion."]}, "run_times": {"this_property": ["r²SCAN+rVV10 single point with electric field gradients (66 atoms, 75 k-points): 31 s on 16 vCPUs (AMD EPYC).", "r²SCAN+rVV10 single point (66 atoms, 75 k-points): 50 s on 16 vCPUs (Intel Xeon).", "Together these used 22 vCPU-minutes."]}}